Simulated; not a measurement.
{"film": "amorphous In–Zn oxide (In:Zn = 2:1)", "defect": "two added H, from a split H₂", "method": "Plane-wave PAW DFT in VASP 6.6.1, with the potentials In_d, Ga_d_GW, Zn, O and H, at 450 eV, in a periodic amorphous cell of about 72 metal atoms, made self-consistent at the one k-point (¼, ¼, ¼). Each run begins with a rough one in PBEsol, which in a charged cell gives a BRMIX warning, as it starts from neutral atoms. Every run is a single point at a structure that r²SCAN relaxed in our DFT code, in a cell that a learned potential had quenched. A defect's structure is a minimum from a search about one site. It needn't be the lowest there, nor its charge the stable one. The cell has one defect for about 100 O, and a uniform background cancels any charge. Its O are matched to the perfect film's by the least movement, which also names any vacant site, and a distance from the defect is from the nearest of that site and its H. r²SCAN and LAK are meta-GGAs, and HSE06 is a screened hybrid. A quadrupole coupling, as NMR sees it, is C_Q = eQV_zz/h, where V_zz is the largest principal value in size of the electric field gradient at the nucleus, with the atoms at rest and no spin. η is that tensor's asymmetry, from 0 to 1, and near 1 the sign of C_Q means little. Q is 2.85783 for ²H, −25.58 for ¹⁷O, 772 for ¹¹⁵In, 107 for ⁷¹Ga and 122 for ⁶⁷Zn, in mb (Pyykkö, Mol. Phys. 116, 1328, 2018), the last good to 8%. The cores are frozen, so their polarisation is left out. The atoms described are any H, any hydroxyl's O, the nearest metal to any H on metal and, where electrons are trapped, the nearby metal or pair of metals whose spheres gain most s electrons in r²SCAN. Beside an H, those must also match the metals that hold the electrons in our DFT code. If that leaves no O or no metal, the most changed one is added, which is that within 4 Å whose 1s level the defect moves most, up or down. In, Ga and Zn count as bonded to O within 2.65, 2.35 and 2.5 Å, and to H within 2.45, 2.2 and 2.25, and H to O within 1.3.", "film's_making": "The film is modelled by 8 cubic, periodic and stoichiometric cells of 168 atoms, with no surface and no hydrogen of their own. A learned potential cooled each from a melt, at 30 K/ps from 1,900 to 700 K, at no pressure. Most compositions were cooled more slowly, but those like this one then tend to crystallise. r²SCAN relaxed the cells to zero pressure, though a cube keeps a shear stress of about 1 GPa, and aged them: it put a vacancy (neutral, and +2) or a proton at each O, or a hydride beside each metal atom, relaxed, undid that and relaxed again, and kept any form that was over 0.04 eV lower with no O–O or metal–metal bond. A wider search can still find lower ones. A sputtered or ALD film isn't made so, and its structure may differ.", "known_errors": "Against PySCF's r²SCAN with all electrons in 11 small molecules, the gradients at In, Ga and Zn were on average 10 to 12% too small with the usual potentials, and 2 to 4% with semicore ones, which free the next s and p shells. With either they were about 4% too small at O, and 3% too large at H. In four cells of amorphous InGaZnO₄, semicore potentials raised In's by 10%, Ga's by 9% and Zn's by 4%. No value here is corrected for that. In five defects' cells with the usual potentials, a cutoff of 600 eV or four k-points moved an element's in r²SCAN by under 1% on average. No larger cell was tried, and no second code has repeated a film.", "lab_check": "Against seven measured couplings of Zn, Ga and O in crystalline oxides and hydroxides, r²SCAN's median miss was 20%, which misses our bar of 15%, LAK's 20% and HSE06's 18%. r²SCAN's were 20 to 26% too small at three Ga, 43% at the one Zn, and up to 17% too large at three O. With semicore potentials, which we tried afterwards, its median miss was 18%. We found none at In or H, or in a film.", "series": "Quadrupole couplings: split H₂ molecules in amorphous In–Zn oxide (In:Zn = 2:1)", "cell": {"name": "cell 1, site 114", "atoms_with_no_defect": "In48 Zn24 O96", "side_Å": 13.05, "film's_density_g/cm³": 6.48}, "charge": "0", "hydrogen_is": "one H on metal and a hydroxyl", "atoms_within_4_Å_of_the_defect_or_described_below,_by_their_numbers_in_this_cell,_xyz_in_Å": "H 168: 0.00 0.00 0.00; H 169: -1.47 0.86 0.09; O 167: 0.97 0.01 0.07; Zn 67: -1.74 1.68 -1.37; In 42: -2.72 -0.88 -0.04; O 106: -0.15 0.92 -2.43; In 4: 1.30 2.27 0.32; O 90: -2.84 0.12 -2.04; In 5: 1.86 -0.54 2.03; O 129: -1.39 -2.09 -1.26; O 135: -4.25 0.55 0.45; In 34: 2.01 0.14 -2.14; O 94: -1.90 -1.40 1.96; Zn 64: -1.13 -0.72 -2.75; Zn 50: 0.45 -2.82 -1.20; O 114: -0.11 3.39 1.31; O 118: -2.09 3.54 -1.54; O 76: 1.65 1.50 2.31; O 121: 1.57 -1.83 -2.46; O 103: 2.48 2.03 -1.35; O 97: 3.48 -1.02 0.86; Zn 53: -0.60 -2.80 2.41; In 12: -0.11 2.59 3.32; In 22: -2.93 4.56 0.05; O 140: 1.27 -2.34 2.98", "nuclei": [{"nucleus": "²H of atom 168", "is": "a hydroxyl's H", "neighbours_(and_how_many_O_each_metal_has)": "nearest O at 0.975 and 2.60 Å; its O has In at 2.22 Å (5 O), In at 2.30 Å (5 O), In at 2.44 Å (6 O); H at 1.70 Å", "C_Q_MHz": {"r²SCAN": 0.27, "LAK": 0.27, "HSE06": 0.272}, "η": {"r²SCAN": 0.02, "LAK": 0.02, "HSE06": 0.01}}, {"nucleus": "²H of atom 169", "is": "an H on metal", "neighbours_(and_how_many_O_each_metal_has)": "Zn at 1.70 Å (3 O), In at 2.15 Å (5 O); nearest O at 2.58 and 2.64 Å; H at 1.70 Å", "C_Q_MHz": {"r²SCAN": 0.033, "LAK": 0.034, "HSE06": 0.035}, "η": {"r²SCAN": 0.55, "LAK": 0.58, "HSE06": 0.53}}, {"nucleus": "¹⁷O of atom 167", "is": "a hydroxyl's O", "neighbours_(and_how_many_O_each_metal_has)": "In at 2.22 Å (5 O), In at 2.30 Å (5 O), In at 2.44 Å (6 O); H at 0.975 Å", "from_the_defect_Å": 0.98, "in_the_perfect_film": "In at 2.12 Å (5 O), In at 2.13 Å (5 O), In at 2.23 Å (6 O)", "moved_from_there_Å": 0.11, "in_the_perfect_film_in_r²SCAN": {"C_Q_MHz": 3.94, "η": 0.49}, "C_Q_MHz": {"r²SCAN": -5.22, "LAK": -5.48, "HSE06": -5.2}, "η": {"r²SCAN": 0.38, "LAK": 0.35, "HSE06": 0.4}}, {"nucleus": "⁶⁷Zn of atom 67", "is": "the nearest metal to an H on metal", "neighbours": "O at 1.90, 2.03 and 2.06 Å; H at 1.70 Å; nearest metal Zn at 2.83 Å", "from_the_defect_Å": 1.7, "in_the_perfect_film": "O at 1.87, 1.91, 2.00 and 2.33 Å; nearest metal Zn at 2.92 Å", "moved_from_there_Å": 0.76, "in_the_perfect_film_in_r²SCAN": {"C_Q_MHz": 35.7, "η": 0.86}, "C_Q_MHz": {"r²SCAN": -21.9, "LAK": -22.2, "HSE06": -22.9}, "η": {"r²SCAN": 0.3, "LAK": 0.32, "HSE06": 0.33}}], "other_atoms_within_4_Å": {"columns": "the atom (and its neighbours), its distance from the defect in Å, C_Q in MHz in the perfect film in r²SCAN, the same here in r²SCAN, LAK and HSE06, and η here in r²SCAN", "rows": ["In 42 (5 O and 1 H, was 5 O) 2.15 262 153 152 162 0.57", "O 106 (In2Zn2) 2.60 1.17 1.12 1.07 1.19 0.30", "In 4 (5 O) 2.63 279 -317 -314 -341 0.24", "O 90 (InZn3) 2.64 2.89 -1.44 -1.35 -1.44 0.53", "In 5 (5 O) 2.80 165 162 161 171 0.76", "O 129 (In2Zn2) 2.81 2.63 2.70 2.57 2.82 0.38", "O 135 (In3) 2.82 5.03 5.11 4.71 5.37 0.61", "In 34 (6 O) 2.94 -290 -316 -315 -333 0.56", "O 94 (In3Zn) 2.97 3.32 3.18 3.01 3.24 0.42", "Zn 64 (4 O, was 5 O) 3.06 23.8 26.3 26.7 26.7 0.53", "Zn 50 (4 O) 3.10 -18.2 -16.7 -16.8 -17.8 0.93", "O 114 (In2Zn) 3.12 4.99 5.29 5.05 5.49 0.64", "O 118 (In2Zn) 3.20 5.19 5.46 5.00 5.79 0.21", "O 76 (In4) 3.21 2.41 -1.80 -1.64 -1.94 0.93", "O 121 (In2Zn, was In2Zn2) 3.45 3.43 3.90 3.64 4.11 0.18", "O 103 (In2Zn2) 3.48 2.71 3.25 3.01 3.46 0.74", "O 97 (InZn3) 3.73 -0.86 -1.19 -1.03 -1.40 0.57", "Zn 53 (4 O) 3.75 19.8 20.6 21.1 21.3 0.85", "In 12 (5 O) 3.91 -183 172 169 183 1.00", "In 22 (5 O) 3.99 -224 -200 -197 -213 0.23", "O 140 (In3Zn) 4.00 2.71 2.91 2.64 3.14 0.33"]}, "run_times": ["r²SCAN ground state, with core levels and field gradients, in VASP, 2 runs (168 to 170 atoms): 677 to 711 s each on 16 vCPUs (AMD EPYC).", "LAK ground state, with core levels and field gradients, in VASP (170 atoms): 910 s on 16 vCPUs (AMD EPYC).", "HSE06 ground state, with core levels and field gradients, in VASP (170 atoms): 3,212 s on 16 vCPUs (Intel Xeon)."]}